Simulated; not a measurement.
{"formula": "MgAl2C2", "space_group": "P-3m1", "property": "point defect", "of": {"defect": "Be on Al's site"}, "method": {"name": "HSE06 supercell at one k-point, with the atoms held where r²SCAN left them after a search in PBEsol, and corrected for its size", "program": "VASP 6.6.1, with our DFT code for the band gap and the permittivities, and pydefect 0.10.1 for the correction", "known_error": "Only two deep acceptors' levels were checked, which were 0.06 and 0.13 eV deeper than measured."}, "notes": ["Charges from +1 to −1 were calculated, in a supercell of 90 atoms whose images lie 10.1 Å apart. There, at one mean-value k-point, away from Γ, VASP relaxed eight defect structures with PBEsol, and then, with r²SCAN, the best at each charge that the defect held. A relaxation stops, often at its first step in the second functional, once it is predicted to gain under 4 meV more in the first or 8 meV in the second, and that gain is counted. One that runs out of steps may have up to 50 meV left. The size correction (after Kumagai and Oba) uses a static permittivity of 15 to 30 by axis.", "Only the nearest neighbours are listed, so longer bonds may be left out.", "The remaining notes are on the crystal's structure and ground state.", "The gap in r²SCAN is typically 20 to 30% too narrow, by our tests."], "caution": "Some of these results are doubtful; see the notes after them.", "values": {"host_band_gap_eV": 2.49, "stable_charges": [0, -1], "transition_levels": [{"charges": "0/-1", "above_valence_band_eV": 0.02, "below_conduction_band_eV": 2.47, "kind": "shallow acceptor"}]}, "structure": {"cell": {"a": 3.373, "c": 5.785}, "sites": [["Mg", "1a", 0, 0, 0], ["Al", "2d", "1/3", "2/3", 0.3506], ["C", "2d", "1/3", "2/3", 0.7296]], "relaxed_in": "r²SCAN", "starting_structure": "a measured one from the Crystallography Open Database"}, "ground_state": {"method": "r²SCAN", "program": "our DFT code", "energy_above_hull_meV_per_atom": 0, "magnetic_order": "none"}, "notes_on_the_results": {"notes": ["VASP then ran HSE06 on two of the defect's structures and on the perfect cell, with the atoms held. Those are the states that were stable in r²SCAN or might become so, and the hybrid hasn't tested any other charge. The valence-band top is the perfect cell's highest level, moved by r²SCAN's step from its k-point to the true top, and the gap of 2.5 eV is HSE06's by our DFT code.", "As the Fermi level rises through the gap, the defect's charge goes from 0 to −1. (0/−1) is shallow: no deeper state of its hole was found, and a hydrogen-like model with a calculated band mass of 0.62 free-electron masses binds it by roughly 0.023 eV. No positive state was found to be stable in the gap.", "Counting from the valence-band top, the study from r²SCAN's energies, in the same gap, has (0/−1) shallow, about 0.023 eV from the valence-band top by a hydrogen-like model.", "At a charge of −1, it has 3 C at 1.90 Å, where Al had 4 C at 2.00 to 2.19 Å (of which 1 C is now 2.50 Å away).", "In HSE06 some of the charge is in a band at a charge of 0, so that state is left out.", "These further numbers aren't settled. A state at a charge of 0 isn't counted, since some of the charge is in a band. If it is counted, then by HSE06's own states, at 0 and −1, (0/−1) lies 0.04 eV above the valence-band top. The energy of so spread a hole depends on the cell. At its one k-point, the perfect crystal's highest filled level lies 0.26 eV below the valence-band top, and the hole gains up to 0.13 eV by exchange with itself.", "A shallow level's depth isn't the hybrid's own, since the model takes its mass and permittivity from the study in r²SCAN. HSE06 often makes so wide a gap too narrow, by a few tenths of an eV or, in the widest, by over 2 eV, so levels may lie further from one edge or both than is given, and one just inside the true gap may be missed."]}, "run_times": {"this_property": ["Our DFT code, r²SCAN single point (5 atoms, 196 k-points): 5 s on 4 vCPUs (AMD EPYC).", "Our DFT code, HSE06 single point with band energies (5 atoms, 196 k-points, bands at 3 k-points): 16 s on 16 vCPUs (AMD EPYC).", "Our DFT code, r²SCAN single point with band energies (5 atoms, 375 k-points, bands at 4 k-points): 3 s on 4 vCPUs (Intel Xeon 6975P-C).", "Our DFT code, r²SCAN DFPT Γ-point phonons, permittivity and Born charges with their ground state (5 atoms, 196 k-points, further k-points of its own for the field's response): 10 s on 4 vCPUs (AMD EPYC 9R45).", "pydefect, finite-size charge corrections, 10 runs: 1 to 3 s each on 4 vCPUs (AMD EPYC), summing to 20 s.", "Its runs, timed or not, include those on the perfect crystal, and the semilocal search for the defect's structures."]}}